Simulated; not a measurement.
{"formula": "Ni3S4", "space_group": "Fd-3m", "property": "a calculation that gave no result", "of": "relaxed structure and ground state", "method": {"name": "r²SCAN", "program": "ABINIT 10.8.3", "in_general": "The crystal is relaxed with density functional theory in ABINIT, a plane-wave PAW code, using r²SCAN, a meta-GGA functional, with spin. DFT starts from a learned potential's guess (PET-MAD or PET-OMat) where that lies near the starting structure, and from the starting structure too where the guess goes far. A few collinear magnetic orders are tried wherever a moment survives, and the relaxation keeps the starting symmetry unless such an order lowers it. All this is at 0 K, for perfectly ordered crystals, without zero-point energy, spin–orbit coupling, a Hubbard U or long-range dispersion forces. ABINIT's PAW files are the JTH set, which was made with PBE."}, "notes": ["Its times may leave out other runs that it had begun."], "structure": {"relaxed_in": null, "starting_structure": "a measured one from the Crystallography Open Database", "before_relaxation": {"space_group": "Fd-3m", "origin_choice": 2, "cell": {"a": 9.457}, "sites": [["Ni", "8a", 0.125, 0.125, 0.125], ["Ni", "16d", 0.5, 0.5, 0.5], ["S", "32e", 0.26, 0.26, 0.26]]}}, "notes_on_the_results": {"notes": ["The electrons did not reach self-consistency."]}, "run_times": {"this_calculation": ["ABINIT, r²SCAN single point, 13 runs (14 atoms): from 3.1 min (3×3×3 k-mesh, spin-polarised, light settings) to 35 min (5×5×5 k-mesh, spin-polarised, light settings) on 16 vCPUs, summing to 3.5 h.", "The learned potential PET-OMat, finite-difference Hessian to precondition DFT's relaxation (14 atoms): 10 s on 4 vCPUs (AMD EPYC).", "ABINIT, r²SCAN relaxation (14 atoms, 5×5×5 k-mesh, spin-polarised, 3 steps): 42 min on 16 vCPUs (AMD EPYC).", "ABINIT, r²SCAN single point, unfinished, 2 runs (28 atoms, 64 k-points, spin-polarised, light settings): 8.0 h each on 16 vCPUs (AMD EPYC).", "ABINIT, r²SCAN single point with band energies, with its SCF unconverged, 2 runs (14 atoms, 6×6×6 k-mesh, spin-polarised): 37 to 39 min each on 16 vCPUs (AMD EPYC).", "ABINIT, check of an input that wasn't run, unfinished: 2 s on 16 vCPUs (AMD EPYC).", "Together these used 344 vCPU-hours."]}}